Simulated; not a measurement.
{"formula": "Sc2Au4ZnIn", "space_group": "R-3m", "property": "Bader charges", "method": {"name": "r²SCAN, with Bader's analysis of the density", "program": "our DFT code", "known_error": "In our tests on over 100 crystals, our DFT code's and VASP's mean charges of an element differed by 0.01 e in the median, and by about 0.3 e at most, in perchlorates, where our DFT code's match a calculation with all the electrons."}, "notes": ["Sites are numbered by element in the order of the structure's list, and are given only where an element's atoms differ by 0.05 e or more.", "A Bader charge is not an oxidation state: in a salt it's usually smaller, and in an alloy it also counts how the atoms share the space.", "Our own script averages the atoms' charges, and gives any maximum of the density on a bond between two like atoms of a non-metal or metalloid to those atoms.", "Electrons between the atoms, as in an electride, count as an atom's unless the density has a maximum there.", "The values leave out spin–orbit coupling."], "structure": {"cell": {"a": 4.694, "c": 23}, "sites": [["Sc", "6c", 0, 0, 0.2497], ["Au", "6c", 0, 0, 0.119], ["Au", "6c", 0, 0, 0.3711], ["Zn", "3a", 0, 0, 0], ["In", "3b", 0, 0, 0.5]], "relaxed_in": "r²SCAN", "starting_structure": "a calculated one from the Alexandria database"}, "values": {"mean_charges_e": {"Sc": 1.67, "Au": -1.06, "Zn": 0.46, "In": 0.46}, "charges_of_unlike_sites_e": {"Au1": -1.14, "Au2": -0.99}, "mean_basin_volumes_Å3": {"Sc": 10.6, "Au": 23.6, "Zn": 13.0, "In": 17.9}}, "ground_state": {"method": "r²SCAN", "program": "our DFT code", "energy_above_hull_meV_per_atom": 27, "magnetic_order": "none"}, "run_times": {"this_property": ["Our DFT code, r²SCAN single point with Bader charges (8 atoms, 784 k-points): 22 s on 4 vCPUs (AMD EPYC)."]}}